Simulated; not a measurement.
{"formula": "Ge4SeS3", "space_group": "P-1", "property": "a dopant's or impurity's charge states, levels and formation energy", "of": {"defect": "Re on Ge's site", "site": ["Ge", "2i", 0.1141, 0.2519, 0.1172]}, "series": ["Guests on Ge's site in Ge4SeS3 (P-1)", "Re on Ge's site in different crystals"], "results": {"r²SCAN+rVV10": {"method": {"name": "r²SCAN+rVV10 supercell at one k-point, searched from several starting structures in PBEsol, corrected for its size, and set against HSE06's band edges, with the energies of the states that are stable or nearly so from a larger supercell of 144 atoms at four k-points", "program": "VASP 6.6.1 for the supercells and the alignment of the band edges, and our DFT code for the host's permittivities, gap in HSE06 and competing phases, with our own scripts for the search, the relaxations and the size correction", "known_error": "As it's run here, against 33 measured levels of 4d and 5d metals on a site (21 in Si or Ge), this method was 0.18 eV off on average, or 14% of the gap (35% at worst), and mostly too high, where guessing mid-gap is 26% off. Any that it didn't find in the gap (5) count as at its edge. That passed our mark. The tests of the method as it's run here weren't blind: the calculation, and our rules for which values count, were refined after results on those cases had been seen, though nothing was fitted to them. Formation energies were checked only for 8 interstitial 3d metals in Si, and were 0.43 eV (16%) from measured ones on average, and mostly too low.", "formation_energies": "They are VASP's, all raised by 0.04 eV, which is our DFT code's difference from it on single points at a charge of −1, each with its own elements. That is because VASP's PAW files here are lighter."}, "values": {"host_band_gap_in_HSE06_eV": 1.62, "stable_charges": [1, 0, -1], "transition_levels": [{"charges": "+1/0", "above_valence_band_eV": 0.28, "below_conduction_band_eV": 1.34}, {"charges": "0/-1", "above_valence_band_eV": 0.6, "below_conduction_band_eV": 1.02}], "formation_energy_with_fermi_level_at_valence_band_top_eV": {"+2": 1.55, "+1": 1.51, "0": 1.79, "-1": 2.39}, "formation_energy_with_fermi_level_in_mid_gap_eV": 1.58, "growth_for_these_energies": {"chemical_potentials_from_elements_at_0_K_eV": {"Re": 0.0, "Ge": 0.0}}, "unpaired_electrons": {"+1": 2, "0": 1, "-1": 0}, "capture_of_a_carrier": {"check_of_the_relaxation_energy": {"method": "r²SCAN+rVV10 in VASP, on its own structures, corrected for each cell's size", "in_the_first_supercell_at_one_k_point_eV": 0.19, "in_144_atoms_with_four_k_points_eV": 0.17}, "charge_before": 0, "captures": "electron", "zero_phonon_line_eV": 1.02, "relaxation_energy_eV": 0.19, "mean_phonon_energy_meV": 23, "huang_rhys_factor": 8.1, "classical_barrier_to_nonradiative_capture_eV": 0.92, "emission_peak_if_radiative_eV": 0.83, "emission_width_at_300_K_eV": 0.24}}, "bader_charges": {"method": "Bader's partition of r²SCAN+rVV10's density in our DFT code, on VASP's structures and spins, in units of e. They are usually much smaller than formal charges.", "by_the_cell's_charge": {"+1": {"guest": 0.89, "atom_that_it_replaces": 0.81, "nearest_neighbours": [{"element": "Ge", "count": 2, "mean_charge": 0.81, "in_the_perfect_crystal": 0.83}, {"element": "Se", "count": 1, "mean_charge": -0.64, "in_the_perfect_crystal": -0.68}, {"element": "S", "count": 3, "mean_charge": -0.8, "in_the_perfect_crystal": -0.86}]}, "0": {"guest": 0.73, "atom_that_it_replaces": 0.81, "nearest_neighbours": [{"element": "Ge", "count": 2, "mean_charge": 0.78, "in_the_perfect_crystal": 0.83}, {"element": "Se", "count": 1, "mean_charge": -0.66, "in_the_perfect_crystal": -0.68}, {"element": "S", "count": 3, "mean_charge": -0.81, "in_the_perfect_crystal": -0.86}]}, "−1": {"guest": 0.57, "atom_that_it_replaces": 0.81, "nearest_neighbours": [{"element": "Ge", "count": 2, "mean_charge": 0.73, "in_the_perfect_crystal": 0.83}, {"element": "Se", "count": 1, "mean_charge": -0.66, "in_the_perfect_crystal": -0.68}, {"element": "S", "count": 3, "mean_charge": -0.83, "in_the_perfect_crystal": -0.86}]}}}, "second_code": {"method": "Our DFT code repeated the stable states in r²SCAN+rVV10 as single points on VASP's structures and spins, with its own PAW files and its own energies of the elements. It then searched each for a lower electronic state, with the spin free and the atoms held. The structures, the band edges, any change in a larger supercell and any hydrogen-like estimate are taken from the first calculation, so those aren't checked.", "levels_above_valence_band": {"(+1/0)": {"VASP_eV": 0.28, "dft_eV": 0.29, "difference_as_percent_of_the_gap": 0.8}, "(0/−1)": {"VASP_eV": 0.6, "dft_eV": 0.62, "difference_as_percent_of_the_gap": 1.7}}, "formation_energy_from_the_elements_in_mid_gap": {"VASP_eV": 1.53, "dft_eV": 1.58, "difference_as_percent": 2.9}, "search_by_charge": {"+1": "It found no state more than 0.05 eV lower.", "0": "It found no state more than 0.05 eV lower.", "−1": "It found no state more than 0.05 eV lower."}}, "g0w0": {"method": "Our DFT code ran G₀W₀ from r²SCAN, without spin–orbit coupling, on the host's own cell, with a k-mesh of 3×3×2, and on the defect's closed shells, with the supercell's 64 sites and one k-point. A closed shell's quasiparticle gives the level with the atoms held, and our own code corrects that for the cell's size, taking its charge as a point. VASP's energy of the relaxation that follows is added where an electron leaves, and subtracted where one arrives. A level that takes several electrons at once is the mean of its steps. These levels weren't converged in the cell's size or checked against measurements, and a d or f level can depend strongly on the functional from which G₀W₀ starts.", "host's_gap_eV": 1.77, "levels": {"(0/−1)": {"r²SCAN+rVV10's_level_as_percent_of_HSE06's_gap": 37, "G₀W₀'s_level_above_its_valence_band_eV": 0.69, "as_percent_of_its_gap": 39, "steps": [{"from_charge": -1, "to_charge": 0, "G₀W₀'s_level_with_the_atoms_held_eV": 0.52, "r²SCAN+rVV10's_relaxation_energy_eV": 0.2, "change_in_a_larger_supercell_eV": -0.03}]}}}}, "HSE06": {"method": {"name": "HSE06 supercell at one k-point, with the atoms relaxed from where r²SCAN+rVV10 left them after a search in PBEsol, and corrected for its size, with r²SCAN+rVV10's changes of energy in a larger supercell of 144 atoms at four k-points", "program": "Our DFT code, after the semilocal runs in VASP 6.6.1, with our own scripts for the search, the relaxations and the size correction", "known_error": "As it's run here, against 33 measured levels of 4d and 5d metals on a site (21 in Si or Ge), this method was 0.12 eV off on average, or 10% of the gap (32% at worst), and mostly too high, where guessing mid-gap is 26% off. Any that it didn't find in the gap (6) count as at its edge. That passed our mark. The tests of the method as it's run here weren't blind: the calculation, and our rules for which values count, were refined after results on those cases had been seen, though nothing was fitted to them."}, "values": {"host_band_gap_eV": 1.64, "stable_charges": [1, 0, -1], "transition_levels": [{"charges": "+1/0", "above_valence_band_eV": 0.34, "below_conduction_band_eV": 1.3}, {"charges": "0/-1", "above_valence_band_eV": 0.71, "below_conduction_band_eV": 0.92}], "capture_of_a_carrier": {"check_of_the_relaxation_energy": {"method": "r²SCAN+rVV10 in VASP, on its own structures, corrected for each cell's size", "in_the_first_supercell_at_one_k_point_eV": 0.19, "in_144_atoms_with_four_k_points_eV": 0.17}, "charge_before": 0, "captures": "electron", "zero_phonon_line_eV": 0.92, "relaxation_energy_eV": 0.21, "mean_phonon_energy_meV": 26, "huang_rhys_factor": 8.2, "classical_barrier_to_nonradiative_capture_eV": 0.6, "emission_peak_if_radiative_eV": 0.71, "emission_width_at_300_K_eV": 0.26}}}, "DD-RSH-CAM": {"method": {"name": "DD-RSH-CAM supercell at one k-point, with the atoms relaxed from where r²SCAN+rVV10 left them after a search in PBEsol, and corrected for its size, with r²SCAN+rVV10's changes of energy in a larger supercell of 144 atoms at four k-points", "program": "Our DFT code, after the semilocal runs in VASP 6.6.1, with our own scripts for the search, the relaxations and the size correction", "known_error": "As it's run here, against 31 measured levels of 4d and 5d metals on a site (21 in Si or Ge), this method was 0.17 eV off on average, or 13% of the gap (32% at worst), and mostly too high, where guessing mid-gap is 25% off. Any that it didn't find in the gap (6) count as at its edge. That passed our mark. It gave no value for 2 more. The tests of the method as it's run here weren't blind: the calculation, and our rules for which values count, were refined after results on those cases had been seen, though nothing was fitted to them."}, "values": {"host_band_gap_eV": 1.57, "stable_charges": [1, 0, -1], "transition_levels": [{"charges": "+1/0", "above_valence_band_eV": 0.37, "below_conduction_band_eV": 1.2}, {"charges": "0/-1", "above_valence_band_eV": 0.72, "below_conduction_band_eV": 0.85}], "capture_of_a_carrier": {"check_of_the_relaxation_energy": {"method": "r²SCAN+rVV10 in VASP, on its own structures, corrected for each cell's size", "in_the_first_supercell_at_one_k_point_eV": 0.19, "in_144_atoms_with_four_k_points_eV": 0.17}, "charge_before": 0, "captures": "electron", "zero_phonon_line_eV": 0.85, "relaxation_energy_eV": 0.2, "mean_phonon_energy_meV": 26, "huang_rhys_factor": 7.9, "classical_barrier_to_nonradiative_capture_eV": 0.52, "emission_peak_if_radiative_eV": 0.65, "emission_width_at_300_K_eV": 0.25}}}}, "agreement": "The functionals r²SCAN+rVV10, HSE06 and DD-RSH-CAM agree that this defect can turn positive (a donor level) or negative (an acceptor level), and that it is stable at a charge of +1, 0 and −1. A level counts here however deep it is, and needn't dope the crystal. Of the levels that can be compared, (0/−1) differs most: r²SCAN+rVV10, HSE06 and DD-RSH-CAM put it 37%, 43% and 46% of the way up their gaps, and differ by 9% of the gap. These results aren't independent: the hybrids start from r²SCAN+rVV10's structures and spins, or from each other's, and try no other charge, and r²SCAN+rVV10 takes HSE06's band edges.", "formation_energy_from_the_elements_in_mid_gap": {"about": "The guest comes from its element at 0 K, and any atom that it replaces returns to its own, so no compound limits their chemical potentials. The Fermi level is in the middle of HSE06's gap, and each method has its own lowest charge there. The elements have r²SCAN's structures and magnetic orders in each method, but for weak moments and moves worth under 0.05 eV, and any change that r²SCAN found in a larger supercell is added in each. Unless it's noted otherwise, the r²SCAN and rev-vdW-DF2 values are VASP's, shifted by our DFT code's difference from it on single points in r²SCAN. The HSE06 value comes from the same code and supercells as its levels, with no dispersion forces. The rev-vdW-DF2 value comes from single points in VASP on r²SCAN's structures and spins, at each charge within 0.5 eV of the lowest in r²SCAN. HSE06's and rev-vdW-DF2's formation energies haven't been checked against measurements. HSE06's value rests on elemental Re, and a hybrid is poorly suited to a metal with partly filled d bands.", "r²SCAN+rVV10": {"program": "VASP, shifted towards our DFT code", "charge": -1, "energy_eV": 1.58}, "HSE06": {"program": "our DFT code", "charge": -1, "energy_eV": 1.42, "by_charge_with_fermi_level_at_valence_band_top_eV": {"+1": 1.19, "0": 1.53, "−1": 2.24}}, "rev-vdW-DF2": {"program": "VASP, shifted towards our DFT code", "charge": -1, "energy_eV": 2.01}, "agreement": {"on_the_sign": "they agree", "spread_eV": 0.59, "spread_as_percent_of_the_mean_size": 35}}, "explaining_quantities": {"about": "These are for the first supercell, and the charges that came out stable, except those whose energy is only an estimate. Each functional relaxes from the last one's structure, and stops once it's predicted to gain under 8 meV more (16 in r²SCAN, after its first step), so distances may be a few hundredths of an Å off its own minimum, or still the last one's. One k-point can split bonds that should be equal, by as much as 6% for a soft centre in a narrow gap, and so a splitting of that size doesn't show a real distortion. A guest's move off its site may be false too. Orbitals are Kohn–Sham ones at the supercell's one k-point, which misses the band edges, and count from that functional's own valence-band top with no correction for the cell's charge, so they aren't transition levels. The nearest atoms needn't all be bonded.", "host_band_edges_on_r²SCAN+rVV10's_structure_with_the_mean_potentials_aligned": {"r²SCAN+rVV10": {"valence_band_top_eV": 0.0, "conduction_band_bottom_eV": 1.24}, "HSE06": {"valence_band_top_eV": -0.19, "conduction_band_bottom_eV": 1.43}}, "host_static_permittivity_in_r²SCAN_principal_values": [16.8, 17.2, 20.9], "r²SCAN+rVV10": {"moments_and_shares": "within VASP's atomic spheres", "nearest_atoms_of_the_replaced_atom_Å": {"S": [2.44, 2.44], "Se": [2.57]}, "by_charge": {"+1": {"nearest_atoms_Å": {"S": [2.38, 2.39, 2.4], "Se": [2.58], "Ge": [2.72, 2.74]}, "guest_off_its_site_Å": 0.82, "largest_move_of_a_host_atom_Å": 0.84, "the_cell's_moment_μB": 2, "moment_on_the_guest_μB": 1.4, "highest_filled_orbital": {"eV": -0.18, "percent_on_the_guest": 31}, "lowest_empty_orbital": {"eV": 0.37, "percent_on_the_guest": 57}}, "0": {"nearest_atoms_Å": {"S": [2.36, 2.4, 2.45], "Ge": [2.53, 2.66], "Se": [2.64]}, "guest_off_its_site_Å": 0.89, "largest_move_of_a_host_atom_Å": 0.85, "the_cell's_moment_μB": 1, "moment_on_the_guest_μB": 0.79, "highest_filled_orbital": {"eV": 0.02, "percent_on_the_guest": 49}, "lowest_empty_orbital": {"eV": 0.57, "percent_on_the_guest": 65}}, "-1": {"nearest_atoms_Å": {"S": [2.35, 2.45, 2.45], "Ge": [2.49, 2.51], "Se": [2.62]}, "guest_off_its_site_Å": 0.88, "largest_move_of_a_host_atom_Å": 0.87, "the_cell's_moment_μB": 0, "highest_filled_orbital": {"eV": 0.15, "percent_on_the_guest": 63}, "lowest_empty_orbital": {"eV": 1.33, "percent_on_the_guest": 22}}}}, "HSE06": {"moments_and_shares": "Hirshfeld's and Voronoi's, in our DFT code", "nearest_atoms_of_the_replaced_atom_Å": {"S": [2.43, 2.44], "Se": [2.56]}, "by_charge": {"+1": {"nearest_atoms_Å": {"S": [2.37, 2.39, 2.4], "Se": [2.57], "Ge": [2.73, 2.76]}, "guest_off_its_site_Å": 0.83, "largest_move_of_a_host_atom_Å": 0.85, "the_cell's_moment_μB": 2, "moment_on_the_guest_μB": 1.46, "highest_filled_orbital": {"eV": -0.21, "percent_on_the_guest": 9}, "lowest_empty_orbital": {"eV": 0.92, "percent_on_the_guest": 42}}, "0": {"nearest_atoms_Å": {"S": [2.37, 2.39, 2.44], "Ge": [2.54, 2.67], "Se": [2.61]}, "guest_off_its_site_Å": 0.9, "largest_move_of_a_host_atom_Å": 0.89, "the_cell's_moment_μB": 1, "moment_on_the_guest_μB": 0.79, "highest_filled_orbital": {"eV": 0.01, "percent_on_the_guest": 33}, "lowest_empty_orbital": {"eV": 1.2, "percent_on_the_guest": 43}}, "-1": {"nearest_atoms_Å": {"S": [2.36, 2.43, 2.43], "Ge": [2.5, 2.5], "Se": [2.57]}, "guest_off_its_site_Å": 0.89, "largest_move_of_a_host_atom_Å": 0.92, "the_cell's_moment_μB": 0, "highest_filled_orbital": {"eV": 0.13, "percent_on_the_guest": 43}, "lowest_empty_orbital": {"eV": 1.78, "percent_on_the_guest": 6}}}}, "DD-RSH-CAM": {"moments_and_shares": "Hirshfeld's and Voronoi's, in our DFT code", "nearest_atoms_of_the_replaced_atom_Å": {"S": [2.44, 2.44], "Se": [2.57]}, "by_charge": {"+1": {"nearest_atoms_Å": {"S": [2.37, 2.39, 2.4], "Se": [2.57], "Ge": [2.74, 2.77]}, "guest_off_its_site_Å": 0.81, "largest_move_of_a_host_atom_Å": 0.84, "the_cell's_moment_μB": 2, "moment_on_the_guest_μB": 1.51, "highest_filled_orbital": {"eV": -0.21, "percent_on_the_guest": 8}, "lowest_empty_orbital": {"eV": 0.97, "percent_on_the_guest": 40}}, "0": {"nearest_atoms_Å": {"S": [2.37, 2.38, 2.43], "Ge": [2.56, 2.68], "Se": [2.61]}, "guest_off_its_site_Å": 0.89, "largest_move_of_a_host_atom_Å": 0.88, "the_cell's_moment_μB": 1, "moment_on_the_guest_μB": 0.83, "highest_filled_orbital": {"eV": 0.01, "percent_on_the_guest": 31}, "lowest_empty_orbital": {"eV": 1.23, "percent_on_the_guest": 41}}, "-1": {"nearest_atoms_Å": {"S": [2.35, 2.43, 2.43], "Ge": [2.52, 2.53], "Se": [2.59]}, "guest_off_its_site_Å": 0.89, "largest_move_of_a_host_atom_Å": 0.91, "the_cell's_moment_μB": 0, "highest_filled_orbital": {"eV": 0.08, "percent_on_the_guest": 41}, "lowest_empty_orbital": {"eV": 1.74, "percent_on_the_guest": 5}}}}}, "structure": {"host": {"relaxed_in": "r²SCAN+rVV10", "relaxed_by": "our DFT code", "cell": {"a": 5.773, "b": 5.773, "c": 11.269, "alpha": 101.96, "beta": 101.63, "gamma": 101.46}, "sites": [["Ge", "2i", 0.1141, 0.2519, 0.1172], ["Ge", "2i", 0.2436, 0.6238, 0.6297], ["Ge", "2i", 0.2426, 0.8629, 0.371], ["Ge", "2i", 0.3783, 0.2491, 0.8775], ["Se", "2i", 0.299, 0.2985, 0.3499], ["S", "2i", 0.1939, 0.2135, 0.657], ["S", "2i", 0.2077, 0.6946, 0.1495], ["S", "2i", 0.2966, 0.8087, 0.8512]], "starting_structure": "an ordered model of a disordered alloy, made by putting other elements into a structure from the Materials Project or the Crystallography Open Database and relaxing it with the learned potential PET-OMat"}, "defect_in_r²SCAN+rVV10": {"supercell_vectors_Å": [[2.353, -11.303, 0.0], [-11.546, -0.059, -0.001], [-3.515, 2.827, -10.665]], "the_16_nearest_atoms_from_the_guest_by_charge_Å": {"+1": [["S", -2.12, -0.64, 0.89], ["S", -1.1, 0.9, -1.92], ["S", 0.13, 2.23, 0.87], ["Se", 0.74, -0.57, 2.41], ["Ge", 0.23, -2.23, -1.54], ["Ge", 2.22, 0.28, -1.58], ["Ge", 2.51, 2.64, 0.69], ["Ge", -2.04, -3.05, 0.71], ["S", 2.53, -2.01, -2.06], ["Ge", -1.13, 3.41, -1.64], ["Ge", -3.57, 0.44, -1.69], ["S", 1.48, -3.56, 1.03], ["S", 3.8, -0.71, 1.04], ["Ge", -2.4, -0.23, 3.32], ["Ge", -0.27, 2.45, 3.31], ["Ge", -3.21, 2.58, 0.8]], "0": [["S", -1.09, 0.97, -1.86], ["S", -2.11, -0.62, 0.94], ["S", 0.13, 2.25, 0.96], ["Ge", 0.26, -2.09, -1.4], ["Se", 0.74, -0.56, 2.47], ["Ge", 2.18, 0.27, -1.51], ["Ge", 2.49, 2.63, 0.78], ["Ge", -2.02, -3.02, 0.77], ["S", 2.56, -2.01, -2.01], ["Ge", -3.55, 0.48, -1.63], ["Ge", -1.16, 3.45, -1.56], ["S", 1.51, -3.56, 1.11], ["S", 3.8, -0.69, 1.12], ["Ge", -2.37, -0.22, 3.38], ["Ge", -3.18, 2.59, 0.89], ["Ge", -0.22, 2.44, 3.42]], "-1": [["S", -1.18, 0.95, -1.8], ["S", -2.17, -0.62, 0.96], ["S", 0.09, 2.26, 0.95], ["Ge", 0.21, -2.06, -1.4], ["Ge", 2.04, 0.25, -1.43], ["Se", 0.7, -0.58, 2.45], ["Ge", 2.45, 2.61, 0.76], ["Ge", -2.05, -2.99, 0.75], ["S", 2.51, -2.01, -2.0], ["Ge", -1.22, 3.44, -1.6], ["Ge", -3.63, 0.51, -1.64], ["S", 1.49, -3.58, 1.12], ["S", 3.81, -0.72, 1.15], ["Ge", -2.36, -0.3, 3.39], ["Ge", -3.19, 2.54, 0.91], ["Ge", -0.23, 2.4, 3.41]]}}}, "notes": {"on all the methods": ["Charges from +3 to −1 were calculated, in a supercell of 64 atoms whose images lie 11.5 Å apart. There, at one mean-value k-point, away from Γ, VASP relaxed 135 defect structures with PBEsol, and then, with r²SCAN+rVV10, the best at each charge that the defect held. A relaxation stops, often at its first step in the second functional, once it is predicted to gain under 4 meV more in the first or 8 meV in the second (16 after its first step), and that gain is counted. One that runs out of steps may have up to 50 meV left. The size correction (after Kumagai and Oba) uses a static permittivity of 17 to 21 by axis. Of the structures in PBEsol, 40 began from random distortions on the reported site, at charges of +2, +1, 0 and −1. Where PBEsol left other forms near the best there, the lowest few were relaxed in r²SCAN+rVV10 too. That stage found no clearly lower state that is counted. Each of three sites of Ge had its own search through the charges. The numbers here are for the site Ge1, on which the defect costs least in r²SCAN+rVV10, to within 0.05 eV, at a charge of 0. Of the four sites that Ge has, only three were calculated.", "The levels on the other sites are only for information, and are from r²SCAN+rVV10's energies in the first supercell, counted from HSE06's valence-band top. On Ge4 it costs 0.02 eV less in mid-gap, and has (+1/0) at 0.31 eV; (0/−1) at 0.62 eV. On Ge3 it costs 0.60 eV more in mid-gap, and has (+2/+1) at 0.08 eV; (+1/0) at 0.31 eV; (0/−1) at 0.60 eV.", "Only the nearest neighbours are listed, so longer bonds may be left out.", "An element's sites are numbered in the order in which the structure lists them.", "Every value leaves out spin–orbit coupling, which in r²SCAN+rVV10 hardly changes the host's gap. It is strong in the 5d shell of Re, so any level or spin that involves that shell is less sure.", "The host was relaxed with its symmetry kept. On a coarser k-mesh that both codes took, VASP's gap with the supercell's PAW files differs from our DFT code's in HSE06 by +0.005 eV (+0.3%), and in DD-RSH-CAM by +0.045 eV (+2.9%). The conduction-band bottom is set by our DFT code's gap, so depths below it from VASP's cells would change by as much against VASP's own.", "DD-RSH-CAM's share of exact exchange comes from the electronic permittivity in r²SCAN, and wasn't made self-consistent. Fitted to the screening in the random-phase approximation on r²SCAN's bands, its inverse range is 1.26 Å⁻¹.", "The search can still miss a lower structure. In 91 settled defects of a random sample, twelve further random starting structures at each charge that they held lowered the least energy at some Fermi level by over 0.1 eV in 11, in r²SCAN's first supercell. The median of those falls was 0.4 eV (17% of the gap), and the largest 1.9 eV. Counting unstable charges too, 27 of 424 states fell by over 0.1 eV. This record's values include no such further random structures.", "To scale any error here, 0.1 eV is 6.2% of this crystal's gap in HSE06. The tests and other runs of ours that the methods' notes cite mostly used earlier builds of the programs."], "on r²SCAN+rVV10": ["Aligned by the mean electrostatic potential, HSE06's valence-band top lies 0.19 eV below r²SCAN+rVV10's, and its conduction-band bottom 0.19 eV above r²SCAN+rVV10's, whose gap is 1.24 eV with the supercell's settings. Unless it is said below, a deep level stays put while those edges move, so its depth changes by that edge's shift.", "With r²SCAN+rVV10, VASP also relaxed the states that are stable or nearly so in a larger supercell, of 144 atoms whose images lie 15.3 Å apart, and corrected them likewise. That changed their energies by −0.06 eV at +2, −0.04 eV at +1, −0.05 eV at 0, −0.03 eV at 0 with the hole trapped, −0.06 eV at 0 with the hole trapped in another way and −0.09 eV at −1. In that cell they and the perfect crystal were last relaxed with four k-points in place of one, which by itself changed their energies by up to 0.05 eV, except that a state with a trapped or a widely spread carrier kept one, and takes that change from a state without it. The results include those changes, while the structures and the relaxation that follows a capture are the first cell's. Any other charge takes the change of the nearest one that was repeated without a trapped carrier. Counting from the valence-band top, the first cell alone gave (+1/0) at 0.30 eV; (0/−1) at 0.63 eV.", "At a charge of +1, with two unpaired electrons and 80% of the atoms' spin on one Re, it has 3 S at 2.39 Å, 1 Se at 2.58 Å and 2 Ge at 2.73 Å, where Ge had 2 S at 2.44 Å and 1 Se at 2.56 Å, and lies 0.8 Å off the site, and one Se atom has moved 0.8 Å towards the defect's site. At a charge of 0, with one unpaired electron and 82% of the atoms' spin on one Re, it has 3 S at 2.36 to 2.45 Å, 2 Ge at 2.53 to 2.66 Å and 1 Se at 2.64 Å, where Ge had 2 S at 2.44 Å and 1 Se at 2.56 Å, and lies 0.9 Å off the site, and one Se atom has moved 0.8 Å towards the defect's site. At a charge of −1, it has 3 S at 2.35 to 2.45 Å, 2 Ge at 2.50 Å and 1 Se at 2.62 Å, where Ge had 2 S at 2.44 Å and 1 Se at 2.56 Å, and lies 0.9 Å off the site, and one Se atom has moved 0.9 Å towards the defect's site.", "At a charge of 0 the defect can capture an electron from the conduction-band bottom, which frees 1.02 eV. The atoms then move, by 2.5 amu^½ Å in mass-weighted distance, and give 0.19 eV to phonons, so the emission peaks at 0.83 eV. Of that relaxation, 0.06 eV is the correction for the cell's size, mostly for the ions' polarisation beyond it. The motion and its forces are only those within the cell. By the forces that set off that motion, the phonons' mean energy is 23 meV, and so the Huang–Rhys factor is 8.1. That makes the band 0.16 eV wide at half its height in the cold, and 0.24 eV at 300 K. The two states' parabolas cross 0.92 eV up, which is the classical barrier to capture without light. Any error in HSE06's gap passes into these energies. Stiff modes rule the phonons' mean energy, so the Huang–Rhys factor is a lower bound. This isn't the light of a transition within Re's own d or f shells, which wasn't calculated. In our tests of an earlier version of this method in GaN, emission peaks were 0.15 to 0.9 eV too low, or 4 to 26% of its gap.", "Where Re has a partly filled d or f shell, its levels are less sure, since r²SCAN misplaces such a shell.", "The formation energies count from the elements at 0 K, and not from a real growth, since a compound that limits that is held out so that predictions can be checked on it. So they don't tell how readily the defect forms, and may be below zero."], "on HSE06": ["Our DFT code then relaxed the perfect cell and five of the defect's structures in HSE06, on the same lattice but without dispersion forces. The perfect cell's atoms moved by up to 0.02 Å, which gained 0.02 eV, and the defect's structures were given the same moves beforehand. The valence-band top and the gap of 1.64 eV are HSE06's by our DFT code for the crystal's own cell, whose atoms were relaxed likewise, but on a k-mesh and with its symmetry kept. That widened the gap by 0.02 eV.", "At each structure's end our DFT code searched for a lower electronic state, with the net spin free. The atoms were held in that search, so it can miss a state that is lower only once they have moved. For the states that count it found none more than 0.03 eV lower.", "With r²SCAN+rVV10, VASP also relaxed the states that are stable or nearly so in a larger supercell, of 144 atoms whose images lie 15.3 Å apart, and corrected them likewise. That changed their energies by −0.06 eV at +2, −0.04 eV at +1, −0.05 eV at 0 and −0.09 eV at −1. In that cell they and the perfect crystal were last relaxed with four k-points in place of one, which by itself changed their energies by up to 0.05 eV, except that a state with a trapped or a widely spread carrier kept one, and takes that change from a state without it. HSE06 wasn't run in that cell, and its energies at those charges are given the same changes. Any other charge takes the change of the nearest one that was repeated without a trapped carrier. Where its own hole is spread and not trapped, that state takes the change of the one without it.", "As the Fermi level rises through the gap, the defect's charge goes from +1 to 0, then −1. (+1/0) lies 0.34 eV above the valence-band top and 1.30 eV below the conduction-band bottom. (0/−1) lies 0.71 eV above the valence-band top and 0.92 eV below the conduction-band bottom.", "Counting from the valence-band top, the study from r²SCAN+rVV10's energies, in HSE06's gap of 1.62 eV on r²SCAN's structure, has (+1/0) at 0.28 eV; (0/−1) at 0.60 eV.", "At a charge of +1, with two unpaired electrons and 72% of the atoms' spin on one Re, it has 3 S at 2.39 Å, 1 Se at 2.57 Å and 2 Ge at 2.73 to 2.76 Å, where Ge had 2 S at 2.43 Å and 1 Se at 2.55 Å, and lies 0.8 Å off the site, and one Se atom has moved 0.9 Å towards the defect's site. At a charge of 0, with one unpaired electron and 74% of the atoms' spin on one Re, it has 3 S at 2.37 to 2.44 Å, 2 Ge at 2.54 to 2.67 Å and 1 Se at 2.61 Å, where Ge had 2 S at 2.43 Å and 1 Se at 2.55 Å, and lies 0.9 Å off the site, and one Se atom has moved 0.9 Å towards the defect's site. At a charge of −1, it has 3 S at 2.36 to 2.43 Å, 2 Ge at 2.50 Å and 1 Se at 2.57 Å, where Ge had 2 S at 2.43 Å and 1 Se at 2.55 Å, and lies 0.9 Å off the site, and one Se atom has moved 0.9 Å towards the defect's site.", "The defect's own relaxation in HSE06 gained 0.02 eV at +2, 0.02 eV at +1, 0.03 eV at 0 and 0.03 eV at −1.", "At a charge of 0 the defect can capture an electron from the conduction-band bottom, which frees 0.92 eV. The atoms then move, by 2.5 amu^½ Å in mass-weighted distance, and give 0.21 eV to phonons, so the emission peaks at 0.71 eV. Of that relaxation, 0.07 eV is the correction for the cell's size, mostly for the ions' polarisation beyond it. The motion and its forces are only those within the cell. By the forces that set off that motion, the phonons' mean energy is 26 meV, and so the Huang–Rhys factor is 8.2. That makes the band 0.17 eV wide at half its height in the cold, and 0.26 eV at 300 K. The two states' parabolas cross 0.60 eV up, which is the classical barrier to capture without light. Any error in HSE06's gap passes into these energies. Stiff modes rule the phonons' mean energy, so the Huang–Rhys factor is a lower bound. This isn't the light of a transition within Re's own d or f shells, which wasn't calculated. This hybrid's light, as it's calculated here, wasn't checked against measurement.", "Where Re has a partly filled d or f shell, its levels are less sure, since its starting structures and spins come from semilocal functionals, and a hybrid too can misplace such a shell."], "on DD-RSH-CAM": ["Our DFT code then relaxed the perfect cell and five of the defect's structures in DD-RSH-CAM, on the same lattice but without dispersion forces. The perfect cell's atoms moved by up to 0.01 Å, which gained 0.01 eV, and the defect's structures were given the same moves beforehand. The valence-band top and the gap of 1.57 eV are DD-RSH-CAM's by our DFT code for the crystal's own cell, whose atoms were relaxed likewise, but on a k-mesh and with its symmetry kept. That widened the gap by 0.01 eV. DD-RSH-CAM's share of exact exchange falls from 100% at short range to 9% at long range, which is the inverse of the crystal's electronic permittivity, and is half way between at 0.4 Å.", "At each structure's end our DFT code searched for a lower electronic state, with the net spin free. The atoms were held in that search, so it can miss a state that is lower only once they have moved. For the states that count it found none more than 0.03 eV lower.", "With r²SCAN+rVV10, VASP also relaxed the states that are stable or nearly so in a larger supercell, of 144 atoms whose images lie 15.3 Å apart, and corrected them likewise. That changed their energies by −0.06 eV at +2, −0.04 eV at +1, −0.05 eV at 0 and −0.09 eV at −1. In that cell they and the perfect crystal were last relaxed with four k-points in place of one, which by itself changed their energies by up to 0.05 eV, except that a state with a trapped or a widely spread carrier kept one, and takes that change from a state without it. DD-RSH-CAM wasn't run in that cell, and its energies at those charges are given the same changes. Any other charge takes the change of the nearest one that was repeated without a trapped carrier. Where its own hole is spread and not trapped, that state takes the change of the one without it.", "As the Fermi level rises through the gap, the defect's charge goes from +1 to 0, then −1. (+1/0) lies 0.37 eV above the valence-band top and 1.20 eV below the conduction-band bottom. (0/−1) lies 0.72 eV above the valence-band top and 0.85 eV below the conduction-band bottom.", "Counting from the valence-band top, the study from r²SCAN+rVV10's energies, in HSE06's gap of 1.6 eV, has (+1/0) at 0.28 eV; (0/−1) at 0.60 eV. That puts (+1/0) 1.34 eV and (0/−1) 1.02 eV below HSE06's conduction-band bottom.", "At a charge of +1, with two unpaired electrons and 74% of the atoms' spin on one Re, it has 3 S at 2.37 to 2.40 Å, 1 Se at 2.57 Å and 2 Ge at 2.74 to 2.77 Å, where Ge had 2 S at 2.43 Å and 1 Se at 2.56 Å, and lies 0.8 Å off the site, and one Se atom has moved 0.8 Å towards the defect's site. At a charge of 0, with one unpaired electron and 76% of the atoms' spin on one Re, it has 3 S at 2.37 to 2.43 Å, 2 Ge at 2.56 to 2.68 Å and 1 Se at 2.61 Å, where Ge had 2 S at 2.43 Å and 1 Se at 2.56 Å, and lies 0.9 Å off the site, and one Se atom has moved 0.9 Å towards the defect's site. At a charge of −1, it has 3 S at 2.35 to 2.43 Å, 2 Ge at 2.52 Å and 1 Se at 2.59 Å, where Ge had 2 S at 2.43 Å and 1 Se at 2.56 Å, and lies 0.9 Å off the site, and one Se atom has moved 0.9 Å towards the defect's site.", "The defect's own relaxation in DD-RSH-CAM gained 0.02 eV at +2, 0.03 eV at +1, 0.03 eV at 0 and 0.04 eV at −1.", "At a charge of 0 the defect can capture an electron from the conduction-band bottom, which frees 0.85 eV. The atoms then move, by 2.4 amu^½ Å in mass-weighted distance, and give 0.20 eV to phonons, so the emission peaks at 0.65 eV. Of that relaxation, 0.06 eV is the correction for the cell's size, mostly for the ions' polarisation beyond it. The motion and its forces are only those within the cell. By the forces that set off that motion, the phonons' mean energy is 26 meV, and so the Huang–Rhys factor is 7.9. That makes the band 0.17 eV wide at half its height in the cold, and 0.25 eV at 300 K. The two states' parabolas cross 0.52 eV up, which is the classical barrier to capture without light. Any error in DD-RSH-CAM's gap passes into these energies. Stiff modes rule the phonons' mean energy, so the Huang–Rhys factor is a lower bound. This isn't the light of a transition within Re's own d or f shells, which wasn't calculated. This hybrid's light, as it's calculated here, wasn't checked against measurement.", "Where Re has a partly filled d or f shell, its levels are less sure, since its starting structures and spins come from semilocal functionals, and a hybrid too can misplace such a shell."]}, "run_times": ["HSE06 single point, with a search for lower states, in our DFT code, 2 runs (64 atoms): 107 to 227 s each on 8 vCPUs (AMD EPYC).", "HSE06 relaxation, with a search for lower states, in our DFT code, 6 runs (64 atoms): 441 to 1,942 s each on 8 vCPUs (AMD EPYC, Intel Xeon).", "HSE06 band edges of the host in our DFT code, 2 runs (16 atoms): 45 to 98 s each on 16 vCPUs (Intel Xeon).", "HSE06 relaxation of the host's own cell in our DFT code (16 atoms): 64 s on 8 vCPUs (Intel Xeon).", "DD-RSH-CAM single point, with a search for lower states, in our DFT code, 2 runs (64 atoms): 137 to 594 s each on 8 vCPUs (AMD EPYC, Intel Xeon).", "DD-RSH-CAM relaxation, with a search for lower states, in our DFT code, 6 runs (64 atoms): 649 to 3,325 s each on 8 vCPUs (AMD EPYC, Intel Xeon).", "DD-RSH-CAM band edges of the host in our DFT code, 2 runs (16 atoms): 66 to 135 s each on 16 vCPUs (Intel Xeon).", "DD-RSH-CAM relaxation of the host's own cell in our DFT code (16 atoms): 215 s on 8 vCPUs (Intel Xeon).", "HSE06 single point of a reference in our DFT code, 2 runs (2 atoms): 20 s each on 8 vCPUs (AMD EPYC).", "r²SCAN+rVV10 single point, with a search for lower states, in our DFT code, 4 runs (64 atoms): 88 to 250 s each on 8 vCPUs (AMD EPYC, Intel Xeon).", "r²SCAN+rVV10 single point of a reference in our DFT code, 2 runs (2 atoms): 3 to 6 s each on 8 vCPUs (AMD EPYC).", "G₀W₀ of the host in our DFT code (16 atoms): 107 s on 16 vCPUs (Intel Xeon).", "G₀W₀ of a doped supercell in our DFT code (64 atoms): 71 s on 16 vCPUs (AMD EPYC)."]}